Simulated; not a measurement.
{"material": "HfZn₂ on 6H-SiC(0001)", "family": "contacts to silicon carbide", "design": {"semiconductor": "6H-SiC", "face": "(0001)", "contact": "HfZn2"}, "name": "HfZn₂ on 6H-SiC(0001)", "semiconductor": "6H-SiC", "semiconductor_face": "(0001)", "contact": "HfZn2", "contact_structure": "relaxed from COD 7221109", "contact_space_group": "Fd-3m", "spin": "none, so any magnetic order is left out", "terminating_element": null, "segregated_element": null, "method": "Periodic cells of alternating semiconductor and contact, each with two interfaces and its own orientation of the contact, which takes the strain. The learned potential PET-MAD chose each cell's endings and arrangement. Our DFT code then relaxed all but the semiconductor's middle in r²SCAN (PAW, 480 eV). A barrier joins r²SCAN's Fermi level to the bulk's HSE06 band edges through the electrostatic potential in that middle, with spin–orbit coupling in the valence edge. It is the named face's, and the interface energy is the mean of that face's and the opposite one's. The interface energy is against the bulk semiconductor and the strained contact, whose strain energy is the learned potential's, at the chemical potentials given, which are in the middle of any range that is left free, and against the pure element for any added atoms. That with no reservoir has each cell at the potentials that favour it least, of those that the two crystals allow. A relaxation has settled once its forces are under 0.12 eV/Å and the next step promises under 0.03 eV, or once they are under 0.35 eV/Å and two steps have gained under 0.03 eV.", "check_against_measurements": {"summary": "This method failed its comparison with measurements on such contacts. Against 8 published barriers of cleanly laid or reacted contacts on bare 6H-SiC, it was 0.39 eV off (root mean square), and 0.18 eV too high on average. Seven more, on oxygen-covered 3C-SiC, were 0.71 eV too low. Over all 15, the difference between two contacts was 0.51 eV off, which is worse than the 0.41 eV of predicting none, and had the right sign in only 12 of 23 pairs that differ by 0.2 eV or more. Most compounds, and interface energies, are unchecked. The calculated gaps are 0.11 to 0.14 eV under the measured ones in Hara's thesis (Kyoto University). So these values are this method's, and aren't known to be a real contact's.", "properties": {}}, "notes": ["with one cell, the barrier is that of the arrangement found, and another search could give a different one", "on this polar face the barrier is rough, as the potential's slope in the semiconductor's middle is followed in a straight line to the face", "every interface is clean and at 0 K; the search lets the outer 3 to 4 Å of each crystal mix, which for a reactive metal can take up most or all of the contact, as that may be only 11 Å thick", "the search is short and can miss the lowest arrangement, and the barriers have no image lowering or band bending", "the k-mesh is shifted to leave out the zone's centre, so states at a band's very edge aren't sampled; a negative barrier means that the Fermi level lies in the band, and its size is rough", "VASP supplied the band edges' small steps from the k-mesh to the true extrema, and the spin–orbit shift", "the search could add or remove outer atoms, so the element that meets the contact needn't be the one that usually ends this face"], "electron_barrier_eV": 0.89, "hole_barrier_eV": 2.01, "hse06_band_gap_eV": 2.91, "interface_energy_J_per_m2": 0.82, "interface_energy_with_no_reservoir_J_per_m2": 1.19, "values_are": "means over the cells", "cells_without_a_result": 0, "barrier_standard_error_eV": 0.27, "barrier_standard_error_is": "from the 0.27 eV by which such a contact's cells usually scatter", "chemical_potentials_against_the_elements_eV": {"Si": -0.36, "C": -0.36, "Hf": -0.38, "Zn": -0.19}, "cells": [{"contact_face": "(111)", "contact_strains_percent": [3.5, 3.5], "area_angstrom2": 24.6, "formula": "C27Hf9Si27Zn12", "electron_barrier_eV": 0.89, "hole_barrier_eV": 2.01, "interface_energy_J_per_m2": 0.82, "rough_electron_barrier_at_the_opposite_face_eV": 0.25, "k_mesh": [6, 6, 1], "largest_force_eV_per_angstrom": 0.089, "relaxation_settled": true, "thickest_mixed_layer_angstrom": 0.0, "contact_atoms": 21, "contact_atoms_over_3.6_angstrom_from_the_semiconductors": 15, "structure_from_the_learned_potential": {"lattice_angstrom": [[0.0, 5.329, 0.0], [-4.615, -2.664, 0.0], [1.542, 2.677, 37.116]], "species": ["Zn", "Zn", "Zn", "Hf", "Hf", "Hf", "C", "C", "C", "Si", "Si", "Si", "C", "C", "C", "Si", "Si", "Si", "C", "C", "C", "Si", "Si", "Si", "C", "C", "C", "Si", "Si", "Si", "C", "C", "C", "Si", "Si", "Si", "C", "C", "C", "Si", "Si", "Si", "C", "C", "C", "Si", "Si", "Si", "C", "C", "C", "Si", "Si", "Si", "C", "C", "C", "Si", "Si", "Si", "Hf", "Zn", "Hf", "Zn", "Zn", "Zn", "Hf", "Zn", "Hf", "Zn", "Zn", "Zn", "Hf", "Zn", "Hf"], "cartesian_positions_angstrom": [[-0.791, 1.352, -14.338], [-0.774, 3.962, -14.337], [-3.044, 2.672, -14.335], [-3.077, -0.004, -12.402], [-1.539, 2.66, -12.004], [-4.616, 2.662, -11.999], [-1.543, 0.886, -10.401], [-4.614, 0.885, -10.4], [-3.076, -1.774, -10.401], [-4.591, -0.874, -9.74], [-1.564, -0.874, -9.74], [-3.077, 1.747, -9.739], [-1.538, -0.89, -7.867], [-0.002, 1.775, -7.868], [-3.078, 1.777, -7.867], [-1.54, 2.664, -7.227], [-4.616, -2.665, -7.227], [-3.077, -0.001, -7.223], [-3.078, -0.0, -5.347], [-0.001, -0.001, -5.348], [-1.539, 2.664, -5.348], [-0.001, 1.776, -4.713], [-1.539, 4.44, -4.713], [-3.077, 1.776, -4.713], [0.0, 1.776, -2.831], [-1.538, 4.441, -2.831], [-3.077, 1.776, -2.831], [-1.538, 0.888, -2.204], [-3.077, -1.776, -2.204], [0.0, 3.553, -2.204], [-1.538, 0.888, -0.317], [-3.077, -1.776, -0.317], [0.0, 3.553, -0.317], [-3.077, 0.0, 0.314], [0.0, 0.0, 0.314], [-1.538, 2.664, 0.314], [-3.077, 0.0, 2.206], [0.0, 0.0, 2.206], [-1.538, 2.664, 2.206], [-1.538, 0.888, 2.831], [-3.077, -1.776, 2.831], [0.0, 3.553, 2.831], [-1.538, 0.887, 4.724], [-3.079, -1.774, 4.724], [0.002, 3.555, 4.724], [-0.005, 1.78, 5.346], [-1.538, 4.436, 5.346], [-3.072, 1.78, 5.346], [-3.068, 1.783, 7.242], [-1.537, 4.432, 7.242], [-0.008, 1.781, 7.242], [-3.076, 0.001, 7.837], [-4.615, 2.665, 7.851], [-1.538, 2.665, 7.905], [-3.079, 0.0, 9.718], [-0.002, 5.329, 9.734], [-1.54, 2.665, 9.842], [-3.126, 1.733, 10.403], [-4.555, -0.909, 10.404], [-1.554, -0.824, 10.406], [-1.534, 2.665, 12.354], [-4.613, 2.666, 12.567], [-3.072, -0.001, 12.822], [-0.748, 4.016, 14.717], [-3.088, 2.673, 14.719], [-0.752, 1.319, 14.718], [-3.07, 0.004, 16.117], [-1.53, 2.671, 16.733], [-4.609, 2.668, 17.228], [-2.304, 1.335, 18.756], [-2.304, 4.01, 18.757], [-4.601, 0.01, 18.756], [-4.609, 2.671, 20.259], [-3.069, 0.009, 20.806], [-1.53, 2.671, 21.344]]}, "structure_relaxed_in_r2scan": {"lattice_angstrom": [[0.0, 5.329, 0.0], [-4.615, -2.664, 0.0], [1.532, 2.658, 37.183]], "species": ["Zn", "Zn", "Zn", "Hf", "Hf", "Hf", "C", "C", "C", "Si", "Si", "Si", "C", "C", "C", "Si", "Si", "Si", "C", "C", "C", "Si", "Si", "Si", "C", "C", "C", "Si", "Si", "Si", "C", "C", "C", "Si", "Si", "Si", "C", "C", "C", "Si", "Si", "Si", "C", "C", "C", "Si", "Si", "Si", "C", "C", "C", "Si", "Si", "Si", "C", "C", "C", "Si", "Si", "Si", "Hf", "Zn", "Hf", "Zn", "Zn", "Zn", "Hf", "Zn", "Hf", "Zn", "Zn", "Zn", "Hf", "Zn", "Hf"], "cartesian_positions_angstrom": [[-0.797, 1.344, -14.379], [-0.785, 3.963, -14.383], [-3.052, 2.65, -14.382], [-3.076, 0.002, -12.283], [-1.54, 2.666, -12.024], [-4.618, 2.663, -12.033], [-1.545, 0.885, -10.391], [-4.609, 0.883, -10.391], [-3.076, -1.77, -10.391], [-4.598, -0.88, -9.75], [-1.554, -0.878, -9.75], [-3.078, 1.757, -9.75], [-1.537, -0.889, -7.868], [-0.002, 1.775, -7.868], [-3.077, 1.777, -7.868], [-1.539, 2.664, -7.234], [-4.615, -2.665, -7.234], [-3.077, -0.001, -7.232], [-3.077, -0.0, -5.344], [-0.0, -0.0, -5.345], [-1.539, 2.664, -5.345], [-0.001, 1.776, -4.715], [-1.539, 4.44, -4.715], [-3.077, 1.776, -4.715], [0.0, 1.776, -2.831], [-1.538, 4.441, -2.831], [-3.077, 1.776, -2.831], [-1.538, 0.888, -2.204], [-3.077, -1.776, -2.204], [0.0, 3.553, -2.204], [-1.538, 0.888, -0.317], [-3.077, -1.776, -0.317], [0.0, 3.553, -0.317], [-3.077, 0.0, 0.314], [0.0, 0.0, 0.314], [-1.538, 2.664, 0.314], [-3.077, 0.0, 2.206], [0.0, 0.0, 2.206], [-1.538, 2.664, 2.206], [-1.538, 0.888, 2.831], [-3.077, -1.776, 2.831], [0.0, 3.553, 2.831], [-1.537, 0.886, 4.717], [-3.077, -1.773, 4.717], [0.006, 3.554, 4.717], [-0.004, 1.78, 5.345], [-1.534, 4.435, 5.345], [-3.068, 1.782, 5.345], [-3.065, 1.786, 7.233], [-1.531, 4.431, 7.233], [-0.006, 1.782, 7.233], [-3.072, 0.002, 7.826], [-4.611, 2.667, 7.856], [-1.534, 2.666, 7.909], [-3.069, 0.005, 9.688], [0.009, 5.333, 9.728], [-1.531, 2.669, 9.856], [-3.124, 1.723, 10.419], [-4.529, -0.904, 10.417], [-1.552, -0.805, 10.416], [-1.527, 2.67, 12.364], [-4.615, 2.672, 12.585], [-3.058, 0.014, 12.806], [-0.755, 4.021, 14.731], [-3.101, 2.672, 14.728], [-0.772, 1.308, 14.736], [-3.09, -0.004, 16.142], [-1.54, 2.671, 16.751], [-4.625, 2.662, 17.24], [-2.32, 1.322, 18.783], [-2.32, 3.987, 18.791], [-4.623, -0.013, 18.792], [-4.63, 2.643, 20.283], [-3.084, -0.006, 20.834], [-1.554, 2.642, 21.448]]}}], "notes_on_the_results": {"notes": ["the search could add or remove atoms at the chemical potentials given, as if from a reservoir, and the interface energy includes what that gained; had the two crystals been their only source, with pure elements left over, the same cells would give 1.19 J/m², or less if those elements reacted in turn"]}, "run_times": ["structure search with the learned potential PET-MAD (75 atoms): 613 s on 16 vCPUs (Intel Xeon).", "r²SCAN relaxation in our DFT code (75 atoms): 104 s on 16 vCPUs (AMD EPYC).", "r²SCAN single point in our DFT code (75 atoms): 544 s on 16 vCPUs (Intel Xeon)."]}